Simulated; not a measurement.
{"formula": "Y2Pd4Ga3Al", "space_group": "P-4m2", "property": "orbital make-up of the electronic states", "method": {"name": "r²SCAN, with Löwdin's projections of the states", "program": "our DFT code", "known_error": "In our tests on 61 crystals, our DFT code and VASP agreed within 0.05 eV on a centre and 1 point on a share nine times in ten, but another choice of orbitals often changes a share by 10 to 60% of itself, and typically moves a centre by 0.1 eV, or by 0.3 for an early metal's d and 0.7 for a metal's p."}, "notes": ["Our DFT code projects the states on free atoms' orbitals, made orthogonal by Löwdin's method, and our own script averages over energy, so counts and shares are approximate.", "A shell's centre is the mean energy of the middle 80% of its filled states, over all its element's atoms, and its marks are the means around their 10% and 90% points. Its count includes its share of the bonds, so a formally empty shell has one too.", "Energies are from the Fermi level, and states are counted down to −12 eV, or −17 for Y 4d, Ga 4s, Ga 4p and Al 3p. A shell may have gaps between its marks, so its centre is a mean and needn't be a level. Weight in a distant band can pull a mark far out, and the centre too.", "Densities of states are of both spins, and are converged to about 5%, except beside narrow peaks and in dips. Those at the Fermi level are averaged over about 0.1 eV, so beside a steep edge they take in its tail.", "The rest of the states lies in shells that aren't named, such as most elements' outer s, or in no orbital, as between the atoms. Most metals' empty p shells aren't projected on, so their neighbours' counts and shares take in part of that weight.", "The d shell of Y is wide enough to take in part of the neighbours' states, so its weight in the filled states and at the Fermi level can be too high."], "values": {"filled_shells": {"Y 4d": {"electrons_per_atom": 1.9, "centre_eV": -2.45, "lower_mark_eV": -6.5, "upper_mark_eV": -0.2}, "Pd 4d": {"electrons_per_atom": 9.2, "centre_eV": -3.68, "lower_mark_eV": -5.0, "upper_mark_eV": -2.3}, "Ga 4s": {"electrons_per_atom": 1.2, "centre_eV": -6.87, "lower_mark_eV": -8.6, "upper_mark_eV": -1.8}, "Ga 4p": {"electrons_per_atom": 2.3, "centre_eV": -2.98, "lower_mark_eV": -5.7, "upper_mark_eV": -0.4}, "Al 3p": {"electrons_per_atom": 2.1, "centre_eV": -3.29, "lower_mark_eV": -7.7, "upper_mark_eV": -0.4}}, "states_at_the_fermi_level_per_eV_per_atom": 0.59, "mean_states_per_eV_per_atom_in_ranges_from_the_fermi_level": {"−1.5 to 0 eV": 0.45, "−0.3 to 0 eV": 0.52, "0 to 0.3 eV": 0.61, "0 to 1.5 eV": 0.48}, "shares_at_the_fermi_level_percent": {"Y 4d": 31, "Ga 4p": 31, "Pd 4d": 18, "Al 3p": 12, "Ga 4s": 2, "the rest": 7}, "states_at_the_fermi_level_per_eV_per_atom_of_its_element": {"Y 4d": 0.9, "Pd 4d": 0.26, "Ga 4s": 0.035, "Ga 4p": 0.6, "Al 3p": 0.7}}, "structure": {"cell": {"a": 4.085, "c": 10.925}, "sites": [["Y", "2g", 0, 0.5, 0.2541], ["Pd", "1a", 0, 0, 0], ["Pd", "1b", 0.5, 0.5, 0], ["Pd", "2g", 0, 0.5, 0.639], ["Ga", "1c", 0.5, 0.5, 0.5], ["Ga", "2g", 0, 0.5, 0.8654], ["Al", "1d", 0, 0, 0.5]], "relaxed_in": "r²SCAN", "starting_structure": "a calculated one from the Alexandria database"}, "ground_state": {"method": "r²SCAN", "program": "our DFT code", "energy_above_hull_meV_per_atom": 39, "magnetic_order": "none"}, "notes_on_the_results": {"notes": ["Within 1.5 eV of the Fermi level the density of states, per eV and atom and averaged over about 0.1 eV, is highest (0.62) at +0.15 eV. Within 1.5 eV of the Fermi level it is lowest (0.32) at +1.30 eV."]}, "run_times": {"this_property": ["Our DFT code, r²SCAN single point with density of states (10 atoms, 324 k-points, 1,536-point k-mesh for the density of states): 25 s on 16 vCPUs (AMD EPYC)."]}}